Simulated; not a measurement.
{"formula": "Cd4ZnTe5", "space_group": "R3m", "property": "point defect", "of": {"defect": "Li on Zn's site"}, "method": {"name": "DD-RSH-CAM supercell at one k-point, with the atoms held where r²SCAN+rVV10 left them after a search in PBEsol, and corrected for its size", "program": "VASP 6.6.1, with our DFT code for the band gap and the permittivities, and pydefect 0.10.1 for the correction", "known_error": "Four deep acceptors' levels were 0.4 to 1.2 eV deeper than measured."}, "notes": ["Charges from +1 to −1 were calculated, in a supercell of 70 atoms whose images lie 12.0 Å apart. There, at one mean-value k-point, away from Γ, VASP relaxed ten defect structures with PBEsol, and then, with r²SCAN+rVV10, the best at each charge that the defect held. A relaxation stops, often at its first step in the second functional, once it is predicted to gain under 4 meV more in the first or 8 meV in the second, and that gain is counted. One that runs out of steps may have up to 50 meV left. The size correction (after Kumagai and Oba) uses a static permittivity of 10.5 to 10.7 by axis.", "This Li has no valence electron left to give once the defect's charge is −1, so at +1 the further holes are on the host's atoms. Only the nearest neighbours are listed, so longer bonds may be left out.", "The remaining notes are on the crystal's structure and ground state.", "Without spin–orbit coupling, a narrow gap in r²SCAN+rVV10 of a compound of Sb, Te, Hg or Tl can be too wide as well as too narrow.", "With spin–orbit coupling a gap in r²SCAN+rVV10 is usually too narrow, so it needn't be nearer the real one than the gap without."], "caution": "Some of these results are doubtful; see the notes after them.", "structure": {"cell": {"a": 4.543, "c": 55.94}, "sites": [["Cd", "3a", 0, 0, 0], ["Cd", "3a", 0, 0, 0.1969], ["Cd", "3a", 0, 0, 0.4015], ["Cd", "3a", 0, 0, 0.5985], ["Zn", "3a", 0, 0, 0.7997], ["Te", "3a", 0, 0, 0.1465], ["Te", "3a", 0, 0, 0.3512], ["Te", "3a", 0, 0, 0.5482], ["Te", "3a", 0, 0, 0.7526], ["Te", "3a", 0, 0, 0.9497]], "relaxed_in": "r²SCAN+rVV10", "starting_structure": "a calculated one from the Alexandria database"}, "values": {"host_band_gap_eV": 1.98, "stable_charges": [1, -1], "further_charges_may_be_stable": true, "transition_levels": [{"charges": "+1/-1", "above_valence_band_eV": 0.11, "below_conduction_band_eV": 1.87}]}, "ground_state": {"method": "r²SCAN+rVV10", "program": "our DFT code", "energy_above_hull_meV_per_atom": 14, "magnetic_order": "none"}, "notes_on_the_results": {"notes": ["VASP then ran DD-RSH-CAM on three of the defect's structures and on the perfect cell, with the atoms held. Those are the states that were stable in r²SCAN or might become so, and the hybrid hasn't tested any other charge. The valence-band top is the perfect cell's highest level, moved by r²SCAN's step from its k-point to the true top, and the gap of 2.0 eV is DD-RSH-CAM's by our DFT code. These values leave out spin–orbit coupling, which narrows the ground state's gap by 0.26 eV. DD-RSH-CAM's share of exact exchange falls from 100% at short range to 13% at long range, which is the inverse of the crystal's electronic permittivity, and is half way between at 0.4 Å.", "As the Fermi level rises through the gap, the defect's charge goes from +1 to −1. (+1/−1) lies 0.11 eV above the valence-band top and 1.87 eV below the conduction-band bottom. It takes more than one electron at once, but there the charge 0 lies 0.05 eV higher by a hydrogen-like estimate, so near that a negative U isn't shown.", "Counting from the valence-band top, the study from r²SCAN+rVV10's energies, in HSE06's gap of 1.6 eV, has (0/−1) shallow, about 0.064 eV from the valence-band top by a hydrogen-like model.", "At a charge of −1, it has 4 Te at 2.72 to 2.83 Å, where Zn had 4 Te at 2.64 to 2.73 Å. At a charge of +1, it has 4 Te at 2.70 to 2.96 Å, where Zn had 4 Te at 2.64 to 2.73 Å, and lies 0.7 Å off the site, and one Te atom has moved 1.0 Å off its site, and two Te have formed a bond of 2.86 Å.", "In DD-RSH-CAM some of the charge is in a band at a charge of 0, so that state is left out.", "These further numbers aren't settled. A state at a charge of 0 isn't counted, since some of the charge is in a band. If it is counted, then by DD-RSH-CAM's own states, at +1, 0 and −1, (+1/0) lies 0.01 eV above the valence-band top, and (0/−1) lies 0.21 eV above the valence-band top. The energy of so spread a hole depends on the cell. At its one k-point, the perfect crystal's highest filled level lies 0.13 eV below the valence-band top, and the hole gains up to 0.18 eV by exchange with itself.", "A charge of 0 came out stable in r²SCAN, and here its energy is only an estimate, so the level that skips it may be false.", "The level (+1/−1) lies so near the valence-band top that the charge +1 may not be stable."]}, "run_times": {"this_property": ["Our DFT code, r²SCAN DFPT permittivity and Born charges with their ground state (10 atoms, 100 k-points, 200-point k-mesh for the density and further k-points of its own for the field's response): 7.3 min on 4 vCPUs (Intel Xeon 6975P-C).", "Our DFT code, RPA@r²SCAN dielectric matrix at one q-point with its ground state (10 atoms, 4 k-points, 1,390 empty bands, 150 eV screening cutoff): 40 s on 16 vCPUs (AMD EPYC).", "Our DFT code, DD-RSH-CAM single point (10 atoms, 49 k-points): 84 s on 16 vCPUs (AMD EPYC).", "Our DFT code, r²SCAN single point, 2 runs (10 atoms): 5 s (25 k-points) and 25 s (128 k-points) on 4 vCPUs.", "Our DFT code, r²SCAN single point with band energies (10 atoms, 25 k-points, bands at 35 k-points): 5 s on 16 vCPUs (AMD EPYC).", "Our DFT code, r²SCAN single point with band energies, 2 runs (10 atoms): 9 s (64 k-points, bands at 4 k-points) and 12 s (25 k-points, bands at 7 k-points) on 4 vCPUs (Intel Xeon 6975P-C).", "Our DFT code, HSE06 single point with band energies (10 atoms, 49 k-points, bands at 1 k-point): 85 s on 16 vCPUs (AMD EPYC).", "Our DFT code, r²SCAN DFPT Γ-point phonons, permittivity and Born charges with their ground state (10 atoms, 100 k-points, 200-point k-mesh for the density and further k-points of its own for the field's response): 9 s on one H100 GPU.", "pydefect, finite-size charge corrections, 12 runs: 2 to 3 s each on 4 vCPUs, summing to 31 s.", "Its runs, timed or not, include those on the perfect crystal, and the semilocal search for the defect's structures."]}}